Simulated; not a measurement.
{"formula": "Sr2ZnScO5", "space_group": "Cmc2_1", "property": "phonon spectrum", "method": {"name": "harmonic phonons by finite displacements in r²SCAN", "program": "The DFT code for the forces and phonopy 4.13 for the interpolation, with our own scripts for the force constants and sums", "known_error": "In our tests on crystals that r²SCAN makes magnetic metals, the highest optical frequency at Γ, without any longitudinal shift, was typically 4% from the measured one and at worst 19% (12 crystals), but it gave a stable ferromagnet (hcp Co) a large imaginary mode in two programs."}, "notes": ["The force constants are from frozen waves at 6 distinct wavevectors, on a superlattice that is at least 6 Å across.", "The electrons are smeared by 0.15 eV, which weakens any anomaly that comes from the Fermi surface.", "On a superlattice under 10 Å across the displacements may be off by 5% or more, since it has few of the long waves on which they rest.", "The sums over the modes are given whether or not the crystal survives to each temperature, and leave out anharmonicity, thermal expansion, the electrons' part and the spins' part.", "The k-points can move a metal's low modes far: in our tests a denser mesh raised one by half in one metal, and made a large imaginary one real in another.", "The spectrum is that of this magnetic state, and weak moments that the real metal lacks could hide an instability.", "An instability that the Fermi surface causes between the calculated wavevectors could be missed, as could a weak one to a uniform strain.", "The Debye temperature is that of a Debye spectrum with the same mean frequency, and can lie far from the usual one, which rests on the sound waves.", "The dispersion's lines are in the reciprocal axes of the conventional cell, and run from Γ up to the wave that doubles the primitive cell. A point with * is interpolated, which is least sure for the lowest branches, and can make a real mode imaginary. On a superlattice under 10 Å across, a low mode with * can be off by half or more, as one was in our test of HfVGe.", "Wavevectors q are in the reciprocal axes of the conventional cell. After ≡ comes the shortest equivalent one.", "The remaining notes are on the crystal's structure and ground state.", "r²SCAN can give a metal moments that are too large, or that the real one lacks, and can choose the wrong order."], "caution": "Some of these results are doubtful; see the notes after them.", "values": {"has_imaginary_modes": false, "highest_frequency_cm-1": 543, "optical_frequencies_at_gamma_cm-1": [76, 77, 92, 95, 100, 109, 118, 118, 123, 125, 129, 134, 147, 152, 156, 159, 181, 196, 204, 210, 226, 251, 252, 257, 264, 273, 274, 283, 285, 305, 306, 308, 309, 314, 320, 323, 330, 331, 340, 386, 388, 407, 427, 430, 443, 462, 475, 507, 517, 531, 533], "frequencies_at_zone_boundary_cm-1": {"q = (0, 0, 1/2)": [44, 44, 44, 44, 80, 80, 90, 90, 109, 109, 125, 125, 131, 131, 143, 143, 149, 149, 168, 168, 203, 203, 217, 217, 255, 255, 261, 261, 273, 273, 283, 283, 303, 303, 312, 312, 317, 317, 327, 327, 333, 333, 385, 385, 418, 418, 436, 436, 471, 471, 512, 512, 532, 532], "q = (1, 0, 0) ≡ (0, 1, 0)": [45, 67, 77, 86, 89, 90, 98, 108, 111, 114, 118, 121, 121, 128, 145, 146, 146, 152, 158, 180, 202, 207, 210, 217, 253, 257, 259, 266, 271, 273, 273, 282, 305, 309, 312, 313, 322, 323, 325, 332, 349, 357, 365, 384, 386, 399, 424, 438, 464, 465, 501, 513, 531, 533], "q = (1, 0, 1/2) ≡ (0, 1, 1/2)": [61, 61, 75, 75, 82, 82, 100, 100, 117, 117, 120, 120, 135, 135, 141, 141, 146, 146, 170, 170, 207, 207, 213, 213, 255, 255, 263, 263, 272, 272, 276, 276, 307, 307, 311, 311, 327, 327, 333, 333, 348, 348, 374, 374, 387, 387, 433, 433, 465, 465, 508, 508, 532, 532], "q = (1/2, 1/2, 0)": [90, 93, 96, 106, 111, 115, 125, 126, 136, 137, 143, 144, 152, 177, 179, 181, 187, 195, 202, 203, 220, 222, 238, 241, 264, 266, 282, 283, 293, 293, 306, 306, 317, 317, 342, 347, 352, 354, 362, 363, 378, 379, 394, 395, 409, 410, 424, 430, 449, 462, 516, 521, 538, 543], "q = (1/2, 1/2, 1/2)": [95, 95, 101, 101, 111, 111, 128, 128, 132, 132, 141, 141, 170, 170, 179, 179, 189, 189, 203, 203, 220, 220, 240, 240, 264, 264, 282, 282, 294, 294, 310, 310, 320, 320, 336, 336, 353, 353, 357, 357, 384, 384, 393, 393, 412, 412, 428, 428, 456, 456, 518, 518, 540, 540]}, "dispersion_cm-1": {"(ζ, 0, 0)": {"ζ = 0": [0, 0, 0, 76, 77, 92, 95, 100, 109, 118, 118, 123, 125, 129, 134, 147, 152, 156, 159, 181, 196, 204, 210, 226, 251, 252, 257, 264, 273, 274, 283, 285, 305, 306, 308, 309, 314, 320, 323, 330, 331, 340, 386, 388, 407, 427, 430, 443, 462, 475, 507, 517, 531, 533], "ζ = 1/2*": [88, 96, 96, 104, 114, 114, 124, 127, 135, 136, 140, 146, 153, 175, 182, 182, 187, 195, 200, 204, 217, 225, 239, 240, 260, 264, 283, 284, 295, 296, 304, 307, 316, 318, 341, 348, 350, 353, 362, 372, 374, 378, 387, 403, 409, 409, 422, 430, 449, 463, 516, 522, 538, 542], "ζ = 1": [45, 67, 77, 86, 89, 90, 98, 108, 111, 114, 118, 121, 121, 128, 145, 146, 146, 152, 158, 180, 202, 207, 210, 217, 253, 257, 259, 266, 271, 273, 273, 282, 305, 309, 312, 313, 322, 323, 325, 332, 349, 357, 365, 384, 386, 399, 424, 438, 464, 465, 501, 513, 531, 533]}, "(0, ζ, 0)": {"ζ = 0": [0, 0, 0, 76, 77, 92, 95, 100, 109, 118, 118, 123, 125, 129, 134, 147, 152, 156, 159, 181, 196, 204, 210, 226, 251, 252, 257, 264, 273, 274, 283, 285, 305, 306, 308, 309, 314, 320, 323, 330, 331, 340, 386, 388, 407, 427, 430, 443, 462, 475, 507, 517, 531, 533], "ζ = 1/2*": [31, 40, 63, 81, 87, 94, 98, 100, 102, 110, 117, 123, 127, 134, 141, 146, 149, 151, 166, 172, 194, 206, 214, 223, 253, 254, 257, 265, 273, 273, 278, 284, 304, 309, 309, 310, 314, 322, 323, 332, 342, 350, 366, 387, 405, 418, 428, 436, 457, 475, 502, 516, 531, 533], "ζ = 1": [45, 67, 77, 86, 89, 90, 98, 108, 111, 114, 118, 121, 121, 128, 145, 146, 146, 152, 158, 180, 202, 207, 210, 217, 253, 257, 259, 266, 271, 273, 273, 282, 305, 309, 312, 313, 322, 323, 325, 332, 349, 357, 365, 384, 386, 399, 424, 438, 464, 465, 501, 513, 531, 533]}, "(0, 0, ζ)": {"ζ = 0": [0, 0, 0, 76, 77, 92, 95, 100, 109, 118, 118, 123, 125, 129, 134, 147, 152, 156, 159, 181, 196, 204, 210, 226, 251, 252, 257, 264, 273, 274, 283, 285, 305, 306, 308, 309, 314, 320, 323, 330, 331, 340, 386, 388, 407, 427, 430, 443, 462, 475, 507, 517, 531, 533], "ζ = 1/4*": [22, 23, 42, 64, 66, 91, 94, 100, 111, 115, 120, 124, 125, 130, 136, 148, 151, 152, 162, 176, 198, 206, 210, 223, 253, 254, 256, 264, 272, 273, 283, 284, 302, 306, 310, 311, 314, 319, 325, 330, 330, 337, 385, 387, 410, 425, 432, 441, 465, 475, 508, 515, 531, 533], "ζ = 1/2": [44, 44, 44, 44, 80, 80, 90, 90, 109, 109, 125, 125, 131, 131, 143, 143, 149, 149, 168, 168, 203, 203, 217, 217, 255, 255, 261, 261, 273, 273, 283, 283, 303, 303, 312, 312, 317, 317, 327, 327, 333, 333, 385, 385, 418, 418, 436, 436, 471, 471, 512, 512, 532, 532]}}, "density_of_states": {"bin_width_cm-1": 40, "percent_of_modes": [0, 3, 11, 13, 9, 7, 9, 11, 11, 7, 7, 4, 4, 4]}, "mean_frequency_cm-1": 269, "mean_frequency_by_element_cm-1": {"Sr": 143, "Zn": 176, "Sc": 219, "O": 349}, "debye_temperature_of_the_mean_frequency_K": 517, "widest_gap_cm-1": 10, "branch_groups": [{"branches": 24, "range_cm-1": [0, 242], "kinetic_energy_percent": {"Sr": 48, "Zn": 21, "Sc": 17, "O": 15}}, {"branches": 26, "range_cm-1": [250, 476], "kinetic_energy_percent": {"O": 87}}, {"branches": 2, "range_cm-1": [486, 523], "kinetic_energy_percent": {"O": 98}}, {"branches": 2, "range_cm-1": [531, 543], "kinetic_energy_percent": {"O": 92}}], "zero_point_energy_meV_per_atom": 50.1, "vibrational_free_energy_meV_per_atom": {"50 K": 50, "100 K": 48, "200 K": 36, "298 K": 16, "600 K": -86, "1000 K": -279}, "vibrational_entropy_J_per_K_mol_atoms": {"50 K": 1.6, "100 K": 6.2, "200 K": 16.0, "298 K": 23.9, "600 K": 39.9, "1000 K": 52.3}, "isochoric_heat_capacity_J_per_K_mol_atoms": {"50 K": 3.7, "100 K": 10.1, "200 K": 18.1, "298 K": 21.3, "600 K": 23.9, "1000 K": 24.6}, "isochoric_specific_heat_at_298_K_J_per_g_K": 0.524, "mean_on_site_force_constant_N_per_m": {"Sr": 121, "Zn": 169, "Sc": 140, "O": 125}, "rms_displacement_along_one_axis_at_298_K_Å": {"Sr": 0.082, "Zn": 0.09, "Sc": 0.079, "O": 0.089}, "rms_displacement_along_one_axis_at_0_K_Å": {"Sr": 0.04, "Zn": 0.044, "Sc": 0.045, "O": 0.059}, "rms_displacement_by_axis_at_298_K_Å": {"Sr": {"a": 0.073, "b": 0.08, "c": 0.093}, "Zn": {"a": 0.079, "b": 0.093, "c": 0.096}, "Sc": {"a": 0.084, "b": 0.077, "c": 0.075}, "O": {"a": 0.083, "b": 0.086, "c": 0.096}}}, "structure": {"cell": {"a": 3.301, "b": 14.037, "c": 10.337}, "sites": [["Sr", "4a", 0, 0.1166, 0], ["Sr", "4a", 0, 0.1318, 0.4081], ["Zn", "4a", 0, 0.4907, 0.2264], ["Sc", "4a", 0, 0.2141, 0.6979], ["O", "4a", 0, 0.0592, 0.6609], ["O", "4a", 0, 0.2882, 0.0627], ["O", "4a", 0, 0.2999, 0.328], ["O", "4a", 0, 0.3635, 0.6963], ["O", "4a", 0, 0.4995, 0.9119]], "relaxed_in": "r²SCAN", "starting_structure": "a calculated one from the Alexandria database"}, "ground_state": {"method": "r²SCAN", "program": "dft", "energy_above_hull_meV_per_atom": 114, "magnetic_order": "ferromagnetic"}, "notes_on_the_results": {"notes": ["The zone's boundary is listed only where a wave doubles the cell. The softest mode there has 51% of its kinetic energy on Sr, 22% on O, 16% on Zn and 12% on Sc, and moves the atoms mostly along b.", "It's calculated as a metal, without LO–TO splitting, so if the real crystal has a gap, the top of each band of modes may be too low.", "The forces are those of its calculated ferromagnetic order at 0 K.", "The remaining notes are on the crystal's structure and ground state.", "The crystal's carriers and moments are those of holes in its anions' p bands. A functional without exact exchange spreads such holes too far, and so can a hybrid on the same symmetric structure. A real crystal would probably trap them, on single anions or in bonds between two, and not be a magnetic metal."]}, "run_times": {"this_property": ["r²SCAN single point, 145 runs (spin-polarised): from 23 s (18 atoms, 192 k-points) to 4.8 min (36 atoms, 96 k-points) on 16 vCPUs, summing to 4.6 h.", "phonopy, phonon spectrum and thermal properties from given force constants (18 atoms): 2 s on 4 vCPUs (AMD EPYC).", "phonopy, phonon density of states from given force constants (18 atoms): 2 s on 4 vCPUs (AMD EPYC).", "phonopy, phonon dispersion from given force constants (18 atoms): 2 s on 4 vCPUs (AMD EPYC).", "Together these used 74 vCPU-hours."]}}